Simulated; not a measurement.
{"formula": "CaMg3O4", "space_group": "Pmmm", "property": "Seebeck coefficient against doping and temperature", "of": {"carriers": "holes"}, "method": {"name": "Boltzmann equation at a constant relaxation time, on r²SCAN's bands with spin–orbit coupling", "program": "The DFT code and BoltzTraP2 26.3.1", "known_error": "In our only tests with gaps over 1 eV in r²SCAN, on three oxides and TiCoSb, whose gaps reach 2.2 eV, it fell short of all 14 measured coefficients, typically by a third."}, "notes": ["BoltzTraP2 interpolated the bands from 231 k-points that symmetry leaves distinct, and misses further points near the edges by about 1 meV.", "Each mass is that of one parabolic band with as many holes and the same conductivity or Seebeck coefficient.", "The values without an axis are for grains of all orientations side by side.", "While one sign of carrier conducts, the coefficient depends on how the relaxation time changes with energy, and not on its length. The second set of values has scattering in proportion to the density of states, which in doped crystals missed measurements by more, nearly always falling short, and sometimes had the wrong sign.", "Doping only moves the Fermi level in the static crystal's bands, which is crude at 10²¹ per cm³. Phonon drag and polarons are left out, and whether the crystal can be so doped or so heated isn't calculated.", "The remaining notes are on the crystal's structure and ground state.", "The gap in r²SCAN is typically 20 to 30% too narrow, by our tests."], "structure": {"cell": {"a": 3.067, "b": 4.426, "c": 6.198}, "sites": [["Ca", "1a", 0, 0, 0], ["Mg", "1c", 0, 0, 0.5], ["Mg", "2t", 0.5, 0.5, 0.2617], ["O", "1e", 0, 0.5, 0], ["O", "1g", 0, 0.5, 0.5], ["O", "2s", 0.5, 0, 0.2734]], "relaxed_in": "r²SCAN", "starting_structure": "a calculated one from the Open Quantum Materials Database"}, "values": {"net_doping_per_cm3": [1e+18, 1e+19, 1e+20, 1e+21], "seebeck_coefficient_microvolt_per_K": {"300 K": [635, 438, 248, 98], "600 K": [751, 553, 358, 184], "900 K": [822, 624, 427, 241]}, "seebeck_coefficient_with_scattering_by_density_of_states_microvolt_per_K": {"300 K": [547, 352, 175, 44], "600 K": [661, 463, 270, 100], "900 K": [728, 530, 333, 151]}, "seebeck_coefficient_by_axis_microvolt_per_K": {"a": {"300 K": [653, 455, 265, 116], "600 K": [772, 574, 378, 199], "900 K": [839, 640, 443, 253]}, "b": {"300 K": [645, 447, 254, 97], "600 K": [758, 560, 364, 191], "900 K": [832, 634, 437, 250]}, "c": {"300 K": [622, 425, 237, 90], "600 K": [735, 537, 342, 168], "900 K": [804, 606, 409, 223]}}, "conductivity_over_relaxation_time_1e18_per_ohm_m_s": {"300 K": [0.015, 0.15, 1.4, 13], "600 K": [0.013, 0.13, 1.3, 12], "900 K": [0.011, 0.11, 1.1, 11]}, "conductivity_over_relaxation_time_by_axis_1e18_per_ohm_m_s": {"a": {"300 K": [0.0077, 0.078, 0.79, 8.3], "600 K": [0.0081, 0.081, 0.81, 8.1], "900 K": [0.0077, 0.077, 0.77, 7.6]}, "b": {"300 K": [0.015, 0.15, 1.6, 14], "600 K": [0.014, 0.14, 1.4, 13], "900 K": [0.013, 0.13, 1.3, 13]}, "c": {"300 K": [0.021, 0.21, 2.0, 16], "600 K": [0.016, 0.16, 1.6, 14], "900 K": [0.013, 0.13, 1.3, 12]}}, "fermi_level_below_the_valence_band_top_eV": {"300 K": [-0.12, -0.06, 0.01, 0.11], "600 K": [-0.31, -0.19, -0.06, 0.08], "900 K": [-0.53, -0.35, -0.17, 0.03]}, "conductivity_mass_in_electron_masses": {"300 K": [1.9, 1.9, 1.9, 2.2], "600 K": [2.2, 2.2, 2.2, 2.4], "900 K": [2.5, 2.5, 2.5, 2.6]}, "seebeck_mass_in_electron_masses": {"300 K": [3.0, 3.0, 3.1, 3.5], "600 K": [3.7, 3.7, 3.7, 4.2], "900 K": [4.3, 4.3, 4.3, 4.5]}, "highest_power_factor_over_relaxation_time_1e10_W_per_m_K2_s": {"300 K": 13, "600 K": 40, "900 K": 62}, "doping_at_that_power_factor_per_cm3": {"300 K": 1e+21, "600 K": 1e+21, "900 K": 1e+21}, "seebeck_coefficient_at_that_power_factor_microvolt_per_K": {"300 K": 98, "600 K": 184, "900 K": 241}, "with_a_coefficient_of_at_least_100_microvolt_per_K": {"highest_power_factor_over_relaxation_time_1e10_W_per_m_K2_s": {"300 K": 13}, "doping_at_that_power_factor_per_cm3": {"300 K": 9e+20}, "seebeck_coefficient_at_that_power_factor_microvolt_per_K": {"300 K": 101}}, "gap_of_these_bands_eV": 4.9}, "ground_state": {"method": "r²SCAN", "program": "dft", "energy_above_hull_meV_per_atom": 101, "magnetic_order": "none"}, "notes_on_the_results": {"notes": ["The bands have a gap of 4.90 eV, against a gap of 4.91 eV without spin–orbit coupling.", "Within 0.3 eV of their top, the valence bands have maxima at Γ (one valley), at Γ (one valley, 0.03 eV lower), at Γ (one valley, 0.14 eV lower) and at the zone-boundary point k = (0.5, 0, 0.5) (one valley, 0.29 eV lower). Here k is in the reciprocal axes of the conventional cell. Valleys with a barrier of under 15 meV between them count as one.", "The highest power factor is sought among the dopings of 10¹⁷ to 10²¹ per cm³ that give the coefficient the carriers' own sign, and leave the Fermi level within 0.5 eV of the gap. At 300, 600 and 900 K it is still rising at one of those limits. At 300 K its coefficient is under 100 μV/K in size, so the carriers' own conduction of heat would leave a poor thermoelectric."]}, "run_times": {"this_property": ["r²SCAN+SOC single point with band energies, 2 runs (8 atoms, 108 k-points): 4 s (bands at 84 k-points) and 7 s (bands at 138 k-points) on 16 vCPUs (AMD EPYC).", "r²SCAN+SOC single point with band energies (8 atoms, 108 k-points, bands at 33 k-points): 14 s on 4 vCPUs (Intel Xeon).", "BoltzTraP2, band interpolation and Boltzmann transport (8 atoms, 10 bands, 231 irreducible k-points): 8 s on 4 vCPUs (Intel Xeon).", "BoltzTraP2, band interpolation and search for valleys (8 atoms, 10 bands, 231 irreducible k-points): 3 s on 4 vCPUs (Intel Xeon).", "Together these used 4.6 vCPU-minutes."]}}